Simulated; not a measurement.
{"formula": "C12H12F4O8Zn", "space_group": "P-1", "property": "Bader charges", "method": {"name": "r²SCAN+rVV10, with Bader's analysis of the density", "program": "our DFT code", "known_error": "In our tests on over 100 crystals, our DFT code's and VASP's mean charges of an element differed by 0.01 e in the median, and by about 0.3 e at most, in perchlorates, where our DFT code's match a calculation with all the electrons."}, "notes": ["Sites are numbered by element in the order of the structure's list, and are given only where an element's atoms differ by 0.05 e or more.", "A Bader charge is not an oxidation state: in a salt it's usually smaller, and in an alloy it also counts how the atoms share the space.", "Our own script averages the atoms' charges, and gives any maximum of the density on a bond between two like atoms of a non-metal or metalloid to those atoms.", "The remaining notes are on the crystal's structure and ground state.", "The gap in r²SCAN+rVV10 is typically 20 to 30% too narrow, by our tests."], "values": {"mean_charges_e": {"Zn": 1.42, "H": 0.25, "C": 0.67, "O": -1.22, "F": -0.68}, "charges_of_unlike_sites_e": {"H1": 0.09, "H2": 0.04, "H3": 0.64, "H4": 0.06, "H5": 0.04, "H6": 0.65, "C1": 0.47, "C2": 1.78, "C3": 0.47, "C4": 0.06, "C5": 0.6, "C6": 0.62, "O1": -1.24, "O2": -1.18, "O3": -1.26, "O4": -1.19}, "mean_basin_volumes_Å3": {"Zn": 8.9, "H": 4.7, "C": 7.6, "O": 14.9, "F": 15.0}}, "structure": {"cell": {"a": 4.99, "b": 8.788, "c": 9.176, "alpha": 116.73, "beta": 97.67, "gamma": 93.47}, "sites": [["Zn", "1a", 0, 0, 0], ["H", "2i", 0.0239, 0.2919, 0.7872], ["H", "2i", 0.1002, 0.0764, 0.6997], ["H", "2i", 0.0939, 0.2974, 0.043], ["H", "2i", 0.3904, 0.7977, 0.1329], ["H", "2i", 0.3979, 0.9267, 0.3489], ["H", "2i", 0.4829, 0.0779, 0.1873], ["C", "2i", 0.0056, 0.1718, 0.7955], ["C", "2i", 0.1961, 0.6723, 0.7674], ["C", "2i", 0.2906, 0.8941, 0.2245], ["C", "2i", 0.3505, 0.583, 0.6289], ["C", "2i", 0.3704, 0.6362, 0.5087], ["C", "2i", 0.4835, 0.4443, 0.6169], ["O", "2i", 0.0459, 0.5819, 0.8042], ["O", "2i", 0.1554, 0.197, 0.9521], ["O", "2i", 0.2333, 0.8362, 0.8364], ["O", "2i", 0.2976, 0.0452, 0.2013], ["F", "2i", 0.2401, 0.7651, 0.5091], ["F", "2i", 0.4839, 0.3909, 0.7318]], "relaxed_in": "r²SCAN+rVV10", "starting_structure": "a measured one from the Crystallography Open Database"}, "ground_state": {"method": "r²SCAN+rVV10", "program": "our DFT code", "energy_above_hull_meV_per_atom": 269, "magnetic_order": "none"}, "notes_on_the_results": {"notes": ["The basins leave out 5% of the cell, where the density is under 0.001 electrons per bohr³.", "The remaining notes are on the crystal's structure and ground state.", "Its volume ends 6% smaller than in the measured structure from which it began. The calculation leaves out thermal and zero-point expansion."]}, "run_times": {"this_property": ["Our DFT code, r²SCAN+rVV10 single point with Bader charges (37 atoms, 112 k-points): 23 s on 16 vCPUs (AMD EPYC)."]}}